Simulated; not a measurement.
{"formula": "La3InCrS7", "space_group": "P1", "property": "phonon spectrum", "method": {"name": "harmonic phonons by finite displacements in r²SCAN", "program": "The DFT code for the forces and phonopy 4.13 for the interpolation, with our own scripts for the force constants and sums", "known_error": "In our tests of r²SCAN on magnetic insulators, mostly with a U, the highest optical frequency at Γ, without any longitudinal shift, was typically 1% from the measured one and at worst 35% (17 crystals), and the entropy, which lacks the spins' part, up to 22% too low (4)."}, "notes": ["The force constants are from frozen waves at 8 distinct wavevectors, on a superlattice that is at least 12 Å across.", "The LO–TO splitting is from Born charges and ε∞ found by perturbation theory with PBEsol+U, on the crystal as relaxed in PBEsol+U, with a U of 2.8 eV on Cr, so the longitudinal modes and the highest frequency are less sure than the rest.", "The optical frequencies at Γ are without the shift of the longitudinal modes.", "The sums over the modes are given whether or not the crystal survives to each temperature, and leave out anharmonicity, thermal expansion and the spins' part.", "The forces are those of its calculated ferrimagnetic order at 0 K.", "An instability between the calculated wavevectors could be missed, as could a weak one to a uniform strain.", "The Debye temperature is that of a Debye spectrum with the same mean frequency, and can lie far from the usual one, which rests on the sound waves.", "The dispersion's lines are in the reciprocal axes of the conventional cell, and run from Γ up to the wave that doubles the primitive cell. A point with * is interpolated, which is least sure for the lowest branches, and can make a real mode imaginary. At ζ = 0 the longitudinal modes have their shift for that direction.", "Wavevectors q are in the reciprocal axes of the conventional cell.", "The remaining notes are on the crystal's structure and ground state.", "r²SCAN can choose the wrong magnetic order, or give one to a crystal that really has none."], "caution": "The crystal's structure or ground state is in some doubt; see the notes after the results.", "structure": {"cell": {"a": 6.327, "b": 10.187, "c": 10.208, "alpha": 119.58, "beta": 90.19, "gamma": 90.57}, "sites": [["La", "1a", 0, 0, 0], ["La", "1a", 0.0028, 0.0783, 0.4801], ["La", "1a", 0.0058, 0.6021, 0.0857], ["La", "1a", 0.4981, 0.4555, 0.7099], ["La", "1a", 0.5025, 0.8539, 0.6276], ["La", "1a", 0.5109, 0.3742, 0.2306], ["In", "1a", 0.4293, 0.8951, 0.186], ["In", "1a", 0.9302, 0.5648, 0.5232], ["Cr", "1a", 0.3081, 0.2293, 0.8611], ["Cr", "1a", 0.8068, 0.2321, 0.8585], ["S", "1a", 0.0279, 0.3207, 0.0904], ["S", "1a", 0.0678, 0.3574, 0.7673], ["S", "1a", 0.0908, 0.9976, 0.7207], ["S", "1a", 0.2594, 0.7423, 0.9376], ["S", "1a", 0.2633, 0.1437, 0.2819], ["S", "1a", 0.2631, 0.8019, 0.343], ["S", "1a", 0.3097, 0.5581, 0.5191], ["S", "1a", 0.5328, 0.4617, 0.9965], ["S", "1a", 0.5635, 0.0957, 0.945], ["S", "1a", 0.5915, 0.135, 0.6277], ["S", "1a", 0.7618, 0.3159, 0.4335], ["S", "1a", 0.7622, 0.7147, 0.7711], ["S", "1a", 0.7633, 0.6619, 0.3702], ["S", "1a", 0.809, 0.8924, 0.1868]], "relaxed_in": "r²SCAN", "starting_structure": "a guess, made by putting other elements into a known structure and scaling its cell"}, "values": {"has_imaginary_modes": false, "highest_frequency_cm-1": 366, "optical_frequencies_at_gamma_cm-1": [39, 53, 56, 67, 69, 70, 73, 74, 75, 79, 81, 84, 85, 87, 97, 99, 108, 111, 113, 118, 122, 126, 132, 136, 138, 141, 143, 160, 162, 167, 175, 176, 179, 186, 188, 188, 192, 195, 207, 211, 212, 213, 214, 216, 218, 225, 228, 231, 235, 237, 238, 242, 255, 257, 261, 263, 268, 272, 274, 284, 286, 311, 312, 316, 318, 322, 326, 357, 357], "highest_longitudinal_frequency_at_gamma_cm-1": 366, "frequencies_at_zone_boundary_cm-1": {"q = (0, 0, 1/2)": [29, 38, 42, 44, 55, 57, 63, 66, 69, 73, 76, 78, 80, 83, 83, 88, 92, 95, 100, 101, 106, 112, 116, 119, 127, 133, 134, 141, 145, 146, 153, 158, 168, 171, 177, 181, 186, 187, 189, 193, 201, 209, 211, 212, 213, 217, 220, 222, 223, 226, 232, 234, 236, 242, 254, 258, 259, 262, 270, 274, 277, 279, 286, 291, 311, 318, 320, 322, 326, 328, 357, 357], "q = (0, 1/2, 0)": [29, 39, 42, 44, 51, 59, 63, 65, 71, 73, 74, 78, 80, 81, 85, 88, 92, 95, 101, 103, 104, 113, 116, 120, 126, 132, 132, 141, 144, 146, 154, 161, 167, 170, 175, 182, 186, 188, 190, 195, 197, 210, 211, 212, 214, 215, 218, 221, 225, 228, 230, 235, 237, 241, 253, 258, 260, 262, 270, 276, 276, 281, 284, 291, 311, 317, 320, 322, 326, 329, 357, 357], "q = (0, 1/2, 1/2)": [34, 38, 42, 43, 48, 60, 61, 65, 66, 74, 77, 78, 79, 81, 86, 89, 92, 94, 100, 104, 106, 115, 119, 122, 128, 129, 132, 133, 142, 149, 152, 162, 168, 170, 179, 179, 185, 188, 190, 196, 196, 209, 211, 213, 214, 216, 218, 220, 224, 226, 230, 234, 239, 242, 254, 257, 262, 262, 269, 274, 277, 280, 285, 292, 310, 316, 320, 321, 328, 329, 357, 357], "q = (1/2, 0, 0)": [41, 47, 51, 53, 56, 57, 59, 61, 66, 66, 76, 82, 83, 84, 85, 89, 92, 94, 99, 102, 110, 115, 118, 120, 122, 127, 135, 137, 148, 151, 156, 160, 168, 170, 172, 175, 182, 186, 190, 192, 200, 203, 210, 213, 214, 218, 222, 225, 230, 230, 233, 236, 238, 239, 254, 255, 258, 264, 268, 272, 275, 276, 281, 282, 309, 312, 314, 316, 324, 324, 362, 362], "q = (1/2, 0, 1/2)": [42, 45, 46, 51, 60, 61, 64, 66, 71, 74, 75, 76, 80, 82, 87, 89, 97, 100, 103, 107, 110, 112, 118, 119, 122, 126, 131, 134, 146, 151, 154, 155, 168, 169, 171, 177, 183, 185, 189, 190, 201, 204, 209, 211, 214, 216, 222, 224, 227, 231, 231, 232, 238, 241, 256, 257, 259, 261, 267, 275, 276, 277, 280, 284, 311, 312, 314, 316, 324, 324, 361, 362], "q = (1/2, 1/2, 0)": [43, 44, 46, 52, 60, 63, 63, 66, 70, 72, 75, 76, 79, 84, 87, 92, 94, 99, 106, 107, 109, 114, 118, 121, 122, 128, 129, 130, 148, 149, 154, 158, 168, 170, 173, 176, 182, 186, 187, 192, 200, 203, 211, 213, 214, 214, 221, 224, 228, 230, 232, 236, 237, 239, 255, 257, 258, 263, 268, 273, 276, 279, 281, 283, 311, 313, 314, 317, 323, 325, 361, 362], "q = (1/2, 1/2, 1/2)": [43, 44, 49, 52, 60, 61, 63, 65, 71, 73, 75, 78, 80, 84, 88, 92, 93, 95, 105, 107, 109, 113, 119, 122, 125, 126, 131, 136, 143, 149, 155, 157, 168, 170, 172, 179, 181, 184, 187, 192, 201, 203, 209, 213, 214, 217, 220, 223, 226, 229, 233, 237, 238, 241, 255, 257, 258, 260, 270, 273, 274, 278, 280, 285, 310, 312, 316, 316, 324, 325, 361, 362]}, "dispersion_cm-1": {"(ζ, 0, 0)": {"ζ = 0": [0, 0, 0, 46, 53, 58, 68, 69, 70, 74, 74, 75, 79, 82, 84, 86, 88, 99, 99, 108, 111, 113, 121, 125, 130, 134, 136, 138, 141, 143, 160, 164, 167, 175, 176, 179, 186, 188, 190, 192, 198, 211, 212, 213, 214, 216, 218, 222, 228, 229, 232, 235, 237, 242, 252, 255, 259, 261, 267, 270, 274, 274, 285, 286, 311, 312, 316, 318, 322, 326, 357, 366], "ζ = 1/4*": [31, 32, 47, 50, 53, 56, 59, 63, 69, 73, 73, 76, 79, 82, 84, 87, 90, 100, 107, 109, 111, 113, 116, 121, 126, 130, 134, 138, 144, 147, 157, 162, 166, 173, 175, 178, 185, 187, 190, 194, 199, 207, 210, 212, 215, 217, 219, 225, 229, 231, 232, 234, 236, 241, 251, 255, 260, 262, 268, 271, 275, 278, 282, 284, 309, 313, 315, 317, 323, 325, 359, 365], "ζ = 1/2": [41, 47, 51, 53, 56, 57, 59, 61, 66, 66, 76, 82, 83, 84, 85, 89, 92, 94, 99, 102, 110, 115, 118, 120, 122, 127, 135, 137, 148, 151, 156, 160, 168, 170, 172, 175, 182, 186, 190, 192, 200, 203, 210, 213, 214, 218, 222, 225, 230, 230, 233, 236, 238, 239, 254, 255, 258, 264, 268, 272, 275, 276, 281, 282, 309, 312, 314, 316, 324, 324, 362, 362]}, "(0, ζ, 0)": {"ζ = 0": [0, 0, 0, 39, 53, 56, 67, 69, 70, 73, 74, 75, 79, 81, 84, 85, 87, 97, 99, 109, 111, 113, 119, 125, 126, 133, 136, 139, 143, 145, 160, 162, 167, 175, 177, 179, 186, 188, 191, 195, 197, 207, 212, 213, 214, 216, 218, 221, 225, 228, 232, 237, 238, 242, 255, 256, 261, 262, 268, 271, 274, 278, 285, 293, 311, 316, 318, 321, 325, 327, 357, 357], "ζ = 1/4*": [21, 24, 36, 43, 52, 56, 64, 67, 68, 71, 74, 77, 78, 81, 84, 87, 90, 99, 99, 105, 109, 112, 119, 122, 128, 132, 134, 140, 143, 146, 157, 162, 167, 172, 176, 181, 185, 188, 191, 195, 197, 209, 211, 212, 215, 216, 218, 220, 225, 228, 230, 236, 238, 241, 254, 257, 261, 262, 269, 273, 275, 279, 284, 292, 311, 317, 319, 321, 325, 328, 357, 357], "ζ = 1/2": [29, 39, 42, 44, 51, 59, 63, 65, 71, 73, 74, 78, 80, 81, 85, 88, 92, 95, 101, 103, 104, 113, 116, 120, 126, 132, 132, 141, 144, 146, 154, 161, 167, 170, 175, 182, 186, 188, 190, 195, 197, 210, 211, 212, 214, 215, 218, 221, 225, 228, 230, 235, 237, 241, 253, 258, 260, 262, 270, 276, 276, 281, 284, 291, 311, 317, 320, 322, 326, 329, 357, 357]}, "(0, 0, ζ)": {"ζ = 0": [0, 0, 0, 39, 53, 56, 67, 69, 70, 73, 74, 75, 79, 81, 84, 85, 87, 97, 99, 108, 111, 113, 119, 124, 126, 135, 138, 139, 141, 145, 160, 162, 167, 175, 176, 179, 187, 188, 191, 195, 199, 207, 211, 212, 213, 216, 218, 221, 226, 229, 232, 235, 237, 241, 255, 257, 260, 263, 267, 272, 274, 276, 286, 292, 312, 316, 318, 322, 324, 326, 357, 357], "ζ = 1/4*": [19, 24, 37, 43, 53, 55, 64, 67, 69, 71, 73, 76, 79, 82, 84, 87, 91, 96, 100, 106, 108, 112, 118, 123, 127, 133, 136, 140, 141, 147, 157, 160, 167, 173, 177, 180, 186, 188, 191, 193, 200, 208, 211, 212, 214, 216, 218, 222, 225, 228, 232, 234, 237, 242, 255, 258, 259, 263, 268, 273, 275, 278, 286, 291, 311, 318, 318, 322, 325, 327, 357, 357], "ζ = 1/2": [29, 38, 42, 44, 55, 57, 63, 66, 69, 73, 76, 78, 80, 83, 83, 88, 92, 95, 100, 101, 106, 112, 116, 119, 127, 133, 134, 141, 145, 146, 153, 158, 168, 171, 177, 181, 186, 187, 189, 193, 201, 209, 211, 212, 213, 217, 220, 222, 223, 226, 232, 234, 236, 242, 254, 258, 259, 262, 270, 274, 277, 279, 286, 291, 311, 318, 320, 322, 326, 328, 357, 357]}}, "density_of_states": {"bin_width_cm-1": 20, "percent_of_modes": [0, 1, 7, 9, 8, 7, 6, 5, 6, 7, 8, 9, 4, 8, 3, 5, 3, 1, 1]}, "mean_frequency_cm-1": 179, "mean_frequency_by_element_cm-1": {"La": 102, "In": 131, "Cr": 164, "S": 221}, "debye_temperature_of_the_mean_frequency_K": 344, "widest_gap_cm-1": 28, "branch_groups": [{"branches": 54, "range_cm-1": [0, 243], "kinetic_energy_percent": {"S": 50, "La": 33}}, {"branches": 10, "range_cm-1": [249, 293], "kinetic_energy_percent": {"S": 82, "Cr": 13}}, {"branches": 6, "range_cm-1": [309, 329], "kinetic_energy_percent": {"S": 87, "In": 10}}, {"branches": 2, "range_cm-1": [357, 366], "kinetic_energy_percent": {"S": 85, "In": 14}}], "zero_point_energy_meV_per_atom": 33.3, "vibrational_free_energy_meV_per_atom": {"50 K": 33, "100 K": 29, "200 K": 10, "298 K": -20, "600 K": -153, "1000 K": -389}, "vibrational_entropy_J_per_K_mol_atoms": {"50 K": 4.0, "100 K": 11.6, "200 K": 24.4, "298 K": 33.3, "600 K": 50.1, "1000 K": 62.6}, "isochoric_heat_capacity_J_per_K_mol_atoms": {"50 K": 7.2, "100 K": 14.9, "200 K": 21.3, "298 K": 23.2, "600 K": 24.5, "1000 K": 24.8}, "isochoric_specific_heat_at_298_K_J_per_g_K": 0.344, "mean_on_site_force_constant_N_per_m": {"La": 108, "In": 177, "Cr": 98, "S": 103}, "rms_displacement_along_one_axis_at_298_K_Å": {"La": 0.101, "In": 0.106, "Cr": 0.105, "S": 0.104}, "rms_displacement_along_one_axis_at_0_K_Å": {"La": 0.039, "In": 0.041, "Cr": 0.05, "S": 0.054}, "rms_displacement_by_axis_at_298_K_Å": {"La": {"a": 0.115, "b": 0.094, "c": 0.093}, "In": {"a": 0.088, "b": 0.114, "c": 0.113}, "Cr": {"a": 0.113, "b": 0.098, "c": 0.1}, "S": {"a": 0.111, "b": 0.1, "c": 0.1}}}, "ground_state": {"method": "r²SCAN", "program": "dft", "energy_above_hull_meV_per_atom": 28, "magnetic_order": "ferrimagnetic"}, "notes_on_the_results": {"notes": ["The zone's boundary is listed only where a wave doubles the cell. The softest mode there has 56% of its kinetic energy on La and 29% on S, and moves the atoms mostly along a.", "The remaining notes are on the crystal's structure and ground state.", "The crystal's relaxation began in space group P6_3 with 24 atoms in the primitive cell, and didn't keep that symmetry.", "Its opposed Cr moments are equal, as in an antiferromagnet, and it counts as ferrimagnetic only because no symmetry relates their sites.", "Against the structure on which the magnetic orders were first compared, the lowest one's relaxation strains the crystal by up to 1.0% and shifts atoms by up to 0.25 Å.", "Without a U, the gap in r²SCAN of a compound with moments on an open d shell can be several times too narrow."]}, "run_times": {"this_property": ["r²SCAN single point, 649 runs (spin-polarised): from 69 s (24 atoms, 96 k-points) to 4.9 min (48 atoms, 48 k-points) on 16 vCPUs (AMD EPYC), summing to 29 h.", "PBEsol+U single point, 4 runs (spin-polarised): from 36 s (48 atoms, 12 k-points) to 2.6 min (48 atoms, 48 k-points) on 16 vCPUs (AMD EPYC), summing to 4.8 min.", "PBEsol+U search for the lowest filling of the orbitals (48 atoms, 4 k-points, spin-polarised, light settings): 2.0 min on 16 vCPUs (AMD EPYC).", "PBEsol+U relaxation (48 atoms, 12 k-points, spin-polarised, 7 steps): 1.9 min on 16 vCPUs (AMD EPYC).", "PBEsol+U single point with band energies, 2 runs (24 atoms, 80 k-points, spin-polarised): 73 s (bands at 38 k-points) and 1.7 min (bands at 53 k-points) on 16 vCPUs (AMD EPYC).", "PBEsol+U DFPT permittivity and Born charges with their ground state (24 atoms, 45 k-points, further k-points of its own for the field's response, spin-polarised): 5.7 min on 16 vCPUs (AMD EPYC).", "phonopy, phonon spectrum and thermal properties from given force constants (24 atoms): 10 s on 4 vCPUs (AMD EPYC).", "phonopy, phonon density of states from given force constants (24 atoms): 5 s on 4 vCPUs (AMD EPYC).", "phonopy, phonon dispersion from given force constants (24 atoms): 2 s on 4 vCPUs (AMD EPYC).", "Together these used 474 vCPU-hours."]}}